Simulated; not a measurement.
{"material": "amorphous Sb₄₀As₂₀Te₄₀", "nominal_atomic_percent": {"As": 20.0, "Sb": 40.0, "Te": 40.0}, "how_its_cells_were_made": "A learned potential (a NEP) cooled 6 melts of about 100 atoms (starting temperature 1200 K) at 0.7 to 2.1 K/ps, under 0.3 GPa, and another, PET-MAD, annealed them. VASP, in r²SCAN+rVV10 without spin, then relaxed each glass's atoms and volume at 0 K. The melts were cooled under a load, which was chosen to bring six trial glasses near their measured densities. So fast a quench leaves more disorder than a real glass has, and the composition may really crystallise or unmix.", "cells": 6, "density": {"method": "The volume that VASP's r²SCAN+rVV10 gave after the learned potential's quench.", "known_error": "It was about 4% under the measured density in 32 chalcogenide glasses and films.", "g_per_cm3": 5.83}, "thermal_conductivity": {"method": "Calculated by the harmonic theory of Allen and Feldman, in r²SCAN+rVV10 without spin, by our plane-wave PAW DFT code. That relaxed each cell's atoms again at its volume, to 0.003 eV/Å, and found its force constants by perturbation theory, at 300 eV and Γ. They were interpolated to 4×4×4 wavevectors, with the long-ranged forces of the Born charges. Those forces are left out in cells 1, 3 and 5, where the filled and empty levels at that k-point, which may be a defect's, lie within 0.5 eV, and the levels there are smeared by 0.05 eV. A mode's diffusivity sums its couplings to the others by the heat flux, and we gave that sum's delta function a Gaussian's standard deviation of 0.29 meV, which is four spacings of the lower half of the modes. The modes have Bose–Einstein statistics, and the structure is frozen at every temperature. Anharmonicity, the long free paths of sound waves, any electrons' heat and a film's interfaces are left out.", "known_error": "It usually reads low, and it failed its check on changes. For about 35 chalcogenide glasses and films at room temperature, it gave a median of about 0.75 of the measured value, and 0.6 to 1.15 for eight in ten. Most bulk selenides read about 0.7, as did Ge₂Sb₂Te₅, the best-measured film, while one laboratory's films and two Te-rich glasses mostly read high. It followed the changes among bulk Ge–Ga–Se glasses, but among like tellurides it did worse than assuming none. Other temperatures are unchecked, and many such glasses soften or crystallise below 600 K.", "numerical_tests": "In tests on about ten chalcogenide cells, another k-point moved the value at 300 K by up to 4%, and the recommended 500 eV by about 1% at most. Leaving out the Born charges' forces lowered it by 2 to 6%. VASP's force constants, with our own sum, gave 7% more in one cell. Twice the atoms moved GeSe₂'s by −1 ± 3%.", "cautions": ["Some of these results are doubtful; see the notes after them."], "at_300_k_w_per_m_k": 0.162, "its_standard_error_over_the_cells": 0.007, "by_cell_at_300_k_w_per_m_k": {"1": 0.172, "2": 0.163, "3": 0.175, "4": 0.158, "5": 0.13, "6": 0.175}, "thermal_diffusivity_at_300_k_mm2_per_s": 0.131, "by_temperature_w_per_m_k": {"100 K": 0.152, "150 K": 0.158, "200 K": 0.161, "250 K": 0.162, "300 K": 0.162, "400 K": 0.163, "500 K": 0.163, "600 K": 0.163}, "notes_on_the_results": {"cautions": ["In cell 3, some interpolated modes away from Γ are imaginary, and are left out."]}}, "minimum_thermal_conductivity": {"method": "Cahill and Pohl's formula, for comparison, with the speeds of sound from Voigt's averages of VASP's r²SCAN+rVV10 elastic constants. For those a learned potential proposed how the ions follow a strain.", "known_error": "It reads high. For about 35 chalcogenides, the value at 300 K was a median 1.3 times the measured one, and 1.1 to 2.1 for eight in ten. Such cells' Young's moduli average about 14% under the measured ones, so the speeds are probably a little low.", "longitudinal_and_transverse_speeds_km_per_s": [2.36, 1.28], "at_300_k_w_per_m_k": 0.26, "at_high_temperature_w_per_m_k": 0.27}, "thermodynamics": {"method": "Our harmonic sums over the same r²SCAN+rVV10 modes of our DFT code, at constant volume.", "known_error": "They weren't checked against measurements. They leave out anharmonicity, expansion, the glass transition and the configurational entropy.", "heat_capacity_j_per_g_k": {"100 K": 0.177, "150 K": 0.197, "200 K": 0.205, "250 K": 0.209, "300 K": 0.212, "400 K": 0.214, "500 K": 0.215, "600 K": 0.216}, "vibrational_entropy_at_300_k_j_per_k_and_mole_of_atoms": 48.0, "zero_point_energy_mev_per_atom": 19.0}, "vibrations": {"method": "Our sums over the same harmonic r²SCAN+rVV10 modes and Allen–Feldman diffusivities of our DFT code, with the cells pooled. A participation ratio is 1 where all atoms share a mode's energy equally.", "known_error": "They weren't checked against measurements. In four cells of various glasses, VASP's wavenumbers agreed within about 5 cm⁻¹ (root mean square). So small a cell describes the lowest band poorly, and overstates a localised mode's participation ratio.", "columns": ["per cent of the modes", "their mean diffusivity in mm²/s", "per cent of the conductivity at 300 K", "their mean participation ratio at Γ", "per cent of the infrared intensity at Γ, by the Born charges of cells 2, 4 and 6"], "by_wavenumber_per_cm": {"0 to 20": [3.0, 0.52, 12.2, 0.41, 1.2], "20 to 40": [11.4, 0.301, 26.8, 0.49, 7.3], "40 to 60": [15.7, 0.209, 25.5, 0.49, 9.6], "60 to 80": [15.2, 0.149, 17.5, 0.46, 13.6], "80 to 100": [9.8, 0.095, 7.1, 0.33, 12.2], "100 to 120": [6.3, 0.053, 2.5, 0.18, 16.3], "120 to 140": [7.9, 0.051, 3.1, 0.2, 16.4], "140 to 160": [11.1, 0.041, 3.4, 0.21, 9.9], "160 to 180": [8.5, 0.021, 1.3, 0.13, 7.1], "180 to 200": [5.8, 0.011, 0.5, 0.08, 4.0], "200 to 220": [2.9, 0.004, 0.1, 0.04, 1.7], "220 to 240": [1.9, 0.002, 0.0, 0.03, 0.5], "240 to 260": [0.5, 0.0, 0.0, 0.03, 0.2]}}, "dielectric_response": {"method": "Perturbation theory in r²SCAN+rVV10 by our DFT code, on one shifted k-point, with the ions' part from the harmonic modes at Γ. One soft mode can dominate that part in a cell, so these are medians over cells 2, 4 and 6.", "known_error": "These weren't checked against measurements, and defect levels in a quenched cell's gap can inflate them. In 99 chalcogenide cells the electronic constant was a median 6% above that of a method in VASP, and the static one 9%. In cells 2, 4 and 6, the program warned that the k-points may be too few for this response.", "electronic_dielectric_constant": 22.6, "static_dielectric_constant": 50.0, "mean_born_charges_e": {"As": -0.46, "Sb": 2.55, "Te": -2.33}}, "notes_on_the_results": {"remarks": ["3 of the 6 melts showed Bragg peaks at first, and ended amorphous only when cooled again, faster."]}, "run_times": ["r²SCAN+rVV10 relaxation, perturbation theory and Allen–Feldman sums in our DFT code, 3 runs (100 atoms): 2,919 to 3,103 s each on 16 vCPUs (AMD EPYC).", "r²SCAN+rVV10 relaxation, perturbation theory with a field and Allen–Feldman sums in our DFT code, 3 runs (100 atoms): 2,794 to 3,895 s each on 16 vCPUs (AMD EPYC)."]}